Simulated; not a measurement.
{"material": "P-62m TaN(10-11) on Fd-3m HfMo₂(100)", "family": "joints between two conductors", "design": {"substrate": "HfMo2", "film": "TaN", "fit": 1}, "method": "One abrupt interface between two stoichiometric slabs in vacuum, at 0 K, with the film strained to the substrate. Indices are on the axes of each space group's standard setting. Each crystal was relaxed beforehand in r²SCAN+rVV10 in VASP. The learned potential PET-MAD ranked its faces and endings, and with D3 chose the arrangement, and but for magnetic metals and some other magnets set the film's thinning and inner displacements and each slab's far face, which DFT holds as they are. r²SCAN+rVV10 in our DFT code (PAW, 480 eV, dipole correction) relaxed up to 6 Å on each side of the interface, and the same atoms of each slab alone, for up to three pairs of endings. The values are those of the pair with the highest work of separation less the cost of its two cuts, which is the potential's less what the bare slabs gain in DFT.", "check_against_measurements": {"summary": "The works were compared with published values for 30 pairs. The 6 pairs of solid elements, whose values rest on estimated surface energies, were 0.27 J/m² off (root mean square), but the 24 of a metal on a carbide, nitride or boride, mostly measured as liquid drops and then raised by 28% (the median by which the solid metals' calculated surface energies exceed their liquids' measured surface tensions), were 1.3 J/m² too high on average, and their differences hardly beat predicting none (1.15 against 1.26 J/m²). The work functions of 41 faces, nearly all of elements, were 0.31 eV off, and 0.11 eV too low on average. Works between other compounds, and the distance, are unchecked. About a fifth of the library was added after this comparison: most of its magnets, ordered alloys and semimetals, every crystal of over 24 atoms, and those with Pr, Nd or a noble gas.", "properties": {"work of separation": {"bar": "missed, with an error in a change of 1.18 J/m², against a bar of 0.45 and 1.44 for predicting no change", "least_change_taken_as_resolved": "1.45 J/m²"}, "contact potential": {"bar": "missed, with an error in a change of 0.41 eV, against a bar of 0.30 and 0.82 for predicting no change", "least_change_taken_as_resolved": "0.45 eV"}}}, "warnings": ["Nothing tests how far the two crystals would react in time, or whether this interface could be grown. Other faces, endings or oxygen contents can give very different values."], "substrate": {"formula": "HfMo2", "space_group": "Fd-3m", "lattice_lengths_A": [7.535, 7.535, 7.535], "face": "(100)", "cells_in_the_ending": 1, "outer_planes_before_relaxing": "Hf, Mo₂ at 0.9 Å, Hf at 1.9 Å, Mo₂ at 2.8 Å", "on_the_relaxed_bare_face": "each element's outermost atom lies at a depth of 0.0 Å for Hf and 0.7 Å for Mo", "bare_work_function_eV": 3.69}, "film": {"formula": "TaN", "space_group": "P-62m", "lattice_lengths_A": [5.193, 5.193, 2.905], "face": "(10-11)", "cells_in_the_ending": 1, "outer_planes_before_relaxing": "N, Ta at 0.6 Å, TaN at 1.0 Å, Ta at 1.4 Å", "on_the_relaxed_bare_face": "each element's outermost atom lies at a depth of 0.0 Å for N and 0.5 Å for Ta", "note": "The lattice lengths are the unstrained crystal's, and the bare levels the strained film's.", "bare_work_function_eV": 4.07}, "fit": "2 cells of TaN(10-11) on 2 of HfMo₂(100), with [1-210] along [011], in 56.8 Å² and 102 atoms; the film is strained by +2.6% and −0.5% in the plane and −0.4% along its normal", "values": {"work_of_separation_J_per_m2": 4.22, "shortest_distance_across_A": 2.03, "contact_potential_eV": 0.38}, "standard_errors": {}, "definitions": {"work_of_separation_J_per_m2": "The energy to part the interface into two relaxed slabs, with the film still strained.", "shortest_distance_across_A": "The shortest distance between an atom of the substrate and one of the film.", "contact_potential_eV": "The film's work function less the substrate's, on the bare faces that join."}, "search": ["the learned potential PET-MAD, with D3's dispersion, relaxed 32 placings of 3 pairs of endings, and has a work of separation of 4.38 J/m² for this one", "HfMo₂ ends, before relaxing and in one cell of its face, in Hf, Mo₂ at 0.9 Å, Hf at 1.9 Å, Mo₂ at 2.8 Å", "TaN ends, before relaxing and in one cell of its face, in N, Ta at 0.6 Å, TaN at 1.0 Å, Ta at 1.4 Å"], "other_endings": ["in the same DFT with HfMo₂ ending in Mo, Hf at 0.9 Å, Mo₂ at 1.9 Å, Hf at 2.8 Å (the cut goes through a plane of Mo₂, and leaves it partly filled, with Mo), which ranks 0.36 J/m² behind: contact potential +0.52 eV and work of separation 4.16 J/m², with a bare work function of 3.54 eV for HfMo₂ and N–Mo nearest across (its joined cell's furthest atom, of Mo, moved 1.81 Å; less sure, for a rearranged joined cell)", "in the same DFT with HfMo₂ ending in Mo₂, Hf at 0.9 Å, Mo₂ at 1.9 Å, Hf at 2.8 Å, which ranks 0.46 J/m² behind: contact potential +0.32 eV and work of separation 3.78 J/m², with a bare work function of 3.74 eV for HfMo₂ and N–Mo nearest across (its joined cell's furthest atom, of Mo, moved 1.25 Å; less sure, for a rearranged joined cell)"], "bonding": "shortest distance across 2.03 Å (N–Mo, the film's atom first); contacts within 1.17 times their covalent radii and 0.7 Å of both atoms' shortest: N–Mo 3.5 per nm² at 2.03–2.26 Å, N–Hf 7.0 per nm² at 2.14–2.68 Å, Ta–Hf 3.5 per nm² at 2.70–3.42 Å, Ta–Mo 7.0 per nm² at 2.72–3.38 Å", "structure": {"cell_A": [[5.328, 0.0, 0.0], [0.0, 10.656, 0.0], [0.0, 0.0, 38.4]], "symbols": "Mo Mo Hf Mo Mo Hf Mo Mo Hf Mo Mo Hf Mo Mo Hf Mo Mo Hf Mo Mo Hf Mo Mo Hf Mo Mo Hf Mo Mo Hf Mo Mo Hf Mo Mo Hf Mo Mo Hf Mo Mo Hf N Ta Ta N Ta N N Ta Ta N Ta N N Ta Ta N Ta N N Ta Ta N Ta N N Ta Ta N Ta N N Ta Ta N Ta N N Ta Ta N Ta N N Ta Ta N Ta N N Ta Ta N Ta N N Ta Ta N Ta N", "substrate_atoms": 42, "positions_from_the_learned_potential_A": [[2.67, 1.13, 7.05], [2.67, 4.16, 7.03], [0.01, 0.0, 7.9], [1.33, 2.67, 8.76], [4.01, 2.67, 8.76], [2.67, 10.66, 9.74], [0.0, 4.0, 10.64], [0.0, 1.33, 10.64], [2.66, 2.67, 11.59], [4.0, -0.0, 12.52], [1.33, -0.0, 12.52], [-0.0, 2.66, 13.46], [2.66, 1.34, 14.38], [2.66, 4.01, 14.41], [0.01, 10.65, 15.31], [1.21, 2.67, 16.2], [3.91, 2.68, 16.28], [2.7, 10.6, 17.1], [5.04, 4.05, 18.18], [5.06, 1.27, 18.17], [2.19, 2.48, 18.79], [2.67, 6.46, 7.05], [2.67, 9.49, 7.03], [0.01, 5.33, 7.9], [1.33, 8.0, 8.76], [4.01, 7.99, 8.76], [2.67, 5.33, 9.74], [0.0, 9.32, 10.64], [0.0, 6.66, 10.64], [2.66, 7.99, 11.59], [4.0, 5.33, 12.52], [1.33, 5.33, 12.52], [-0.0, 7.99, 13.46], [2.66, 6.64, 14.41], [2.68, 9.31, 14.37], [5.31, 5.33, 15.37], [1.41, 7.99, 16.26], [4.13, 7.98, 16.19], [2.6, 5.3, 17.31], [0.29, 9.48, 18.18], [0.19, 6.61, 18.2], [3.13, 8.05, 18.78], [4.46, 8.89, 31.37], [3.51, 10.53, 30.77], [0.76, 2.11, 30.5], [4.09, 1.92, 30.61], [0.82, 9.25, 30.15], [1.81, 0.56, 29.62], [4.51, 10.36, 29.01], [3.46, 1.53, 28.5], [3.43, 8.88, 28.11], [1.38, 8.91, 28.11], [0.8, 0.29, 27.71], [1.85, 2.12, 27.16], [4.51, 1.28, 26.62], [0.8, 8.45, 26.07], [3.44, 10.49, 25.67], [1.38, 10.49, 25.67], [0.8, 1.86, 25.28], [4.48, 9.04, 24.72], [4.54, 2.88, 24.22], [0.76, 10.02, 23.61], [3.44, 1.41, 23.28], [1.38, 1.39, 23.23], [3.39, 8.8, 22.82], [4.44, 10.61, 22.28], [1.72, 9.75, 21.68], [0.69, 0.98, 21.17], [3.51, 3.07, 21.09], [3.91, 8.35, 20.83], [3.32, 10.45, 20.41], [4.28, 1.63, 19.97], [1.8, 3.56, 31.37], [0.85, 5.2, 30.77], [3.43, 7.44, 30.5], [1.42, 7.25, 30.61], [3.48, 3.92, 30.15], [4.48, 5.89, 29.62], [1.85, 5.04, 29.01], [0.79, 6.86, 28.5], [0.77, 3.55, 28.11], [4.04, 3.58, 28.11], [3.47, 5.62, 27.71], [4.51, 7.45, 27.16], [1.85, 6.61, 26.62], [3.47, 3.12, 26.07], [0.78, 5.16, 25.67], [4.04, 5.16, 25.67], [3.45, 7.21, 25.26], [1.87, 3.7, 24.75], [1.8, 8.17, 24.15], [3.51, 4.73, 23.67], [0.78, 6.69, 23.21], [4.05, 6.78, 23.24], [0.86, 3.45, 22.86], [1.95, 5.25, 22.32], [4.64, 4.56, 21.85], [3.49, 6.3, 21.18], [0.63, 8.24, 20.69], [1.47, 2.96, 20.87], [0.88, 5.0, 20.43], [1.84, 6.7, 19.77]], "relaxed_positions_A": [[2.67, 1.13, 7.05], [2.67, 4.16, 7.03], [0.01, 0.0, 7.9], [1.33, 2.67, 8.76], [4.01, 2.67, 8.76], [2.67, 10.66, 9.74], [0.0, 4.0, 10.64], [0.0, 1.33, 10.64], [2.66, 2.67, 11.59], [4.0, 0.0, 12.52], [1.33, 0.0, 12.52], [0.0, 2.66, 13.46], [2.66, 1.34, 14.38], [2.64, 4.0, 14.39], [0.03, 10.65, 15.33], [1.21, 2.66, 16.24], [3.91, 2.66, 16.3], [2.72, 10.62, 17.15], [5.02, 4.12, 18.24], [5.12, 1.25, 18.22], [2.19, 2.58, 18.83], [2.67, 6.46, 7.05], [2.67, 9.49, 7.03], [0.01, 5.33, 7.9], [1.33, 8.0, 8.76], [4.01, 7.99, 8.76], [2.67, 5.33, 9.74], [0.0, 9.32, 10.64], [0.0, 6.66, 10.64], [2.66, 7.99, 11.59], [4.0, 5.33, 12.52], [1.33, 5.33, 12.52], [0.0, 7.99, 13.46], [2.67, 6.65, 14.4], [2.69, 9.31, 14.38], [5.31, 5.32, 15.36], [1.42, 8.01, 16.29], [4.13, 7.99, 16.23], [2.62, 5.3, 17.19], [0.29, 9.5, 18.22], [0.26, 6.61, 18.24], [3.14, 8.02, 18.86], [4.43, 8.93, 31.47], [3.48, 10.57, 30.87], [0.73, 2.15, 30.6], [4.06, 1.96, 30.71], [0.79, 9.29, 30.25], [1.78, 0.6, 29.72], [4.48, 10.4, 29.11], [3.43, 1.57, 28.59], [3.4, 8.92, 28.21], [1.35, 8.95, 28.21], [0.77, 0.33, 27.81], [1.82, 2.16, 27.26], [4.48, 1.32, 26.71], [0.77, 8.49, 26.17], [3.41, 10.53, 25.77], [1.35, 10.53, 25.77], [0.77, 1.91, 25.37], [4.47, 9.07, 24.82], [4.5, 2.92, 24.32], [0.73, 10.06, 23.71], [3.42, 1.44, 23.38], [1.35, 1.44, 23.34], [3.38, 8.83, 22.92], [4.44, 10.64, 22.38], [1.72, 9.8, 21.8], [0.73, 1.03, 21.28], [3.51, 3.04, 21.14], [3.89, 8.37, 20.93], [3.33, 10.48, 20.51], [4.35, 1.59, 20.06], [1.77, 3.6, 31.47], [0.82, 5.24, 30.87], [3.4, 7.48, 30.6], [1.39, 7.29, 30.71], [3.45, 3.96, 30.25], [4.45, 5.93, 29.72], [1.82, 5.08, 29.11], [0.77, 6.9, 28.59], [0.74, 3.59, 28.21], [4.01, 3.62, 28.21], [3.44, 5.66, 27.81], [4.49, 7.49, 27.26], [1.82, 6.65, 26.71], [3.44, 3.16, 26.17], [0.75, 5.2, 25.77], [4.01, 5.2, 25.77], [3.42, 7.25, 25.36], [1.83, 3.74, 24.84], [1.79, 8.24, 24.28], [3.46, 4.75, 23.76], [0.75, 6.76, 23.33], [4.01, 6.8, 23.35], [0.82, 3.49, 22.95], [1.88, 5.3, 22.43], [4.57, 4.56, 21.94], [3.43, 6.33, 21.3], [0.61, 8.31, 20.83], [1.45, 3.01, 20.96], [0.81, 5.03, 20.54], [1.76, 6.77, 19.93]], "largest_force_eV_per_A": 0.01}, "run_times": ["structure search with the learned potential PET-MAD and D3 (102 atoms): 221 s on 16 vCPUs (AMD EPYC).", "r²SCAN+rVV10 relaxation of a slab in our DFT code, 7 runs (42 to 102 atoms): 57 to 803 s each on 16 vCPUs (AMD EPYC, Intel Xeon).", "r²SCAN+rVV10 single point of a slab in our DFT code, 7 runs (42 to 102 atoms): 58 to 302 s each on 16 vCPUs (AMD EPYC, Intel Xeon)."]}